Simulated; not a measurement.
{"material": "Ge/Si₀.₁₂₅Ge₀.₈₇₅ on Si₀.₂₅Ge₀.₇₅(001)", "family": "junctions of silicon, germanium and tin", "design": {"substrate": "Si0.25Ge0.75", "face": "001", "first": "Ge", "second": "Si0.125Ge0.875"}, "junction": "Ge/Si₀.₁₂₅Ge₀.₈₇₅ on Si₀.₂₅Ge₀.₇₅(001)", "substrate": "Si0.25Ge0.75", "face": "001", "method": "VASP. Each layer is strained to the substrate's lattice and relaxed in r²SCAN+rVV10. Its band edges are HSE06's, plus the shift that spin–orbit coupling gives the valence edge in r²SCAN. A superlattice of the two, relaxed in r²SCAN, lines them up. An alloy's conduction edge is the centre of its lowest unfolded valley. Its valence edge comes from the centre of its cell's three top levels, split again by the standard three-band formula, with its parents' calculated splitting under this strain and the cell's own strength of spin–orbit coupling.", "check_against_measurements": {"summary": "Against 19 measured junctions on (001), the barrier for holes missed by 0.10 eV on average, which passed narrowly. Most were measured by only one laboratory each, 17 have pure silicon as one side, and only three differ in tin, by up to 10%. The four barriers for electrons all join silicon to alloys with at most 35% germanium, so those in germanium-rich or tin alloys are unchecked, as are junctions of germanium with its tin alloys, the (110) face and the gaps.", "properties": {"barrier for holes": {"bar": "met", "least_change_taken_as_resolved": "0.2 eV"}, "barrier for electrons": {"bar": "missed, with only four measured junctions against the six needed, though those were 0.05 eV off on average", "least_change_taken_as_resolved": "0.2 eV"}}}, "limits": "The atoms are at rest and the interfaces abrupt. Each layer is taken as coherent and uniform, whether or not it could be grown so. This method's gaps are mostly too small, by up to about 0.3 eV in cubic III–V compounds, 0.5 in cubic II–VI ones and 0.9 in ZnO, so it can close a narrow gap that is really open. Against the centre of the top levels in cells of 256 atoms, in r²SCAN without spin–orbit coupling, an alloy's valence edge was mostly within 0.04 eV, but up to 0.12 too low in alloys of very unlike anions, whose highest, partly localised level lay up to 0.18 above it. The small cell also mixes the valleys, so the conduction edge can lie 0.3 eV above the cell's lowest level, and is then uncertain by about 0.1.", "definition": "A barrier is the step in energy that a carrier meets in passing from the first layer into the second, as the mean of the superlattice's two interfaces. For electrons it is the second layer's conduction edge less the first's, and for holes the first layer's valence edge less the second's.", "barriers_eV": {"HSE06": {"electrons": 0.025, "holes": 0.119}, "HSE06 with spin–orbit coupling": {"electrons": 0.025, "holes": 0.128}}, "alignment_as_calculated": "of type I, with both carriers in the first layer, though its smaller barrier is near enough to zero for the method's error to change the type", "first_layer": {"material": "Ge", "cell": "four atoms", "unstrained_a_by_Vegards_law_A": 5.65, "mean_strain_in_plane_percent": -0.96, "strain_along_growth_axis_percent": 0.76, "mean_tensile_stress_in_plane_GPa": -1.5, "mean_bond_lengths_A": {"Ge–Ge": 2.437}, "band_gap_eV": {"HSE06": 0.8, "HSE06 with spin–orbit coupling": 0.704}, "HSE06_valleys_above_conduction_edge_eV": {"L": [0.0, 0.0, 0.0, 0.0], "Δ": [0.13, 0.13, 0.3], "Γ": [0.17], "X": [0.34, 0.34, 0.48]}, "r2SCAN_splitting_of_top_two_valence_bands_eV": 0.078, "structure_before_relaxing": {"cell_A": [[3.957, 0.0, 0.0], [0.0, 3.957, 0.0], [0.0, 0.0, 5.701]], "symbols": ["Ge", "Ge", "Ge", "Ge"], "positions_A": [[0.0, 0.0, 0.713], [1.978, 0.0, 2.138], [1.978, 1.978, 3.563], [0.0, 1.978, 4.989]]}, "structure_after_relaxing": {"cell_A": [[3.957, 0.0, 0.0], [0.0, 3.957, 0.0], [0.0, 0.0, 5.693]], "symbols": ["Ge", "Ge", "Ge", "Ge"], "positions_A": [[0.0, -0.0, 0.712], [1.978, 0.0, 2.135], [1.978, 1.978, 3.558], [-0.0, 1.978, 4.981]]}}, "second_layer": {"material": "Si0.125Ge0.875", "cell": "one special quasirandom structure of 32 atoms", "unstrained_a_by_Vegards_law_A": 5.623, "mean_strain_in_plane_percent": -0.48, "strain_along_growth_axis_percent": 0.26, "mean_tensile_stress_in_plane_GPa": -0.6, "mean_bond_lengths_A": {"Ge–Ge": 2.439, "Si–Ge": 2.401, "Si–Si": 2.364}, "band_gap_eV": {"HSE06": 0.943, "HSE06 with spin–orbit coupling": 0.856}, "HSE06_valleys_above_conduction_edge_eV": {"L": [0.02, 0.0, 0.01, 0.01], "Δ": [0.04, 0.04, 0.1], "X": [0.21, 0.17, 0.2], "Γ": [0.38]}, "splitting_of_top_two_valence_bands_from_its_parents_under_this_strain_eV": 0.044, "small_cells_own_highest_level_above_the_valence_edge_eV": -0.002, "structure_before_relaxing": {"cell_A": [[7.914, 0.0, 0.0], [0.0, 7.914, 0.0], [0.0, 0.0, 11.297]], "symbols": ["Si", "Si", "Ge", "Ge", "Ge", "Ge", "Ge", "Ge", "Ge", "Ge", "Ge", "Ge", "Ge", "Ge", "Ge", "Ge", "Ge", "Ge", "Ge", "Si", "Ge", "Ge", "Ge", "Si", "Ge", "Ge", "Ge", "Ge", "Ge", "Ge", "Ge", "Ge"], "positions_A": [[0.0, 0.0, 0.706], [1.978, 0.0, 2.118], [1.978, 1.978, 3.53], [0.0, 1.978, 4.942], [0.0, 0.0, 6.355], [1.978, 0.0, 7.767], [1.978, 1.978, 9.179], [0.0, 1.978, 10.591], [0.0, 3.957, 0.706], [1.978, 3.957, 2.118], [1.978, 5.935, 3.53], [0.0, 5.935, 4.942], [0.0, 3.957, 6.355], [1.978, 3.957, 7.767], [1.978, 5.935, 9.179], [0.0, 5.935, 10.591], [3.957, 0.0, 0.706], [5.935, 0.0, 2.118], [5.935, 1.978, 3.53], [3.957, 1.978, 4.942], [3.957, 0.0, 6.355], [5.935, 0.0, 7.767], [5.935, 1.978, 9.179], [3.957, 1.978, 10.591], [3.957, 3.957, 0.706], [5.935, 3.957, 2.118], [5.935, 5.935, 3.53], [3.957, 5.935, 4.942], [3.957, 3.957, 6.355], [5.935, 3.957, 7.767], [5.935, 5.935, 9.179], [3.957, 5.935, 10.591]]}, "structure_after_relaxing": {"cell_A": [[7.914, 0.0, 0.0], [0.0, 7.914, 0.0], [0.0, 0.0, 11.275]], "symbols": ["Si", "Si", "Ge", "Ge", "Ge", "Ge", "Ge", "Ge", "Ge", "Ge", "Ge", "Ge", "Ge", "Ge", "Ge", "Ge", "Ge", "Ge", "Ge", "Si", "Ge", "Ge", "Ge", "Si", "Ge", "Ge", "Ge", "Ge", "Ge", "Ge", "Ge", "Ge"], "positions_A": [[0.026, 0.005, 0.732], [1.961, 0.008, 2.092], [2.002, 1.946, 3.516], [0.004, 1.975, 4.925], [-0.0, 0.006, 6.349], [1.987, 0.01, 7.753], [2.003, 1.975, 9.192], [0.005, 1.947, 10.6], [-0.0, 3.952, 0.712], [1.987, 3.948, 2.114], [1.978, 5.966, 3.487], [0.005, 5.939, 4.927], [0.005, 3.951, 6.343], [1.983, 3.948, 7.758], [1.979, 5.939, 9.161], [0.005, 5.966, 10.6], [3.93, 0.027, 0.705], [5.955, 0.008, 2.092], [5.911, 1.973, 3.54], [3.952, 1.97, 4.919], [3.956, 0.029, 6.319], [5.926, 0.009, 7.752], [5.912, 1.97, 9.197], [3.954, 1.973, 10.578], [3.956, 3.93, 0.681], [5.926, 3.949, 2.115], [5.934, 5.941, 3.512], [3.951, 5.945, 4.92], [3.952, 3.93, 6.312], [5.931, 3.948, 7.758], [5.936, 5.944, 9.167], [3.954, 5.941, 10.576]]}}, "superlattice_before_relaxing": {"cell_A": [[7.914, 0.0, 0.0], [0.0, 7.914, 0.0], [0.0, 0.0, 33.991]], "symbols": ["Ge", "Ge", "Ge", "Ge", "Ge", "Ge", "Ge", "Ge", "Ge", "Ge", "Ge", "Ge", "Ge", "Ge", "Ge", "Ge", "Ge", "Ge", "Ge", "Ge", "Ge", "Ge", "Ge", "Ge", "Ge", "Ge", "Ge", "Ge", "Ge", "Ge", "Ge", "Ge", "Ge", "Ge", "Ge", "Ge", "Ge", "Ge", "Ge", "Ge", "Ge", "Ge", "Ge", "Ge", "Ge", "Ge", "Ge", "Ge", "Si", "Si", "Ge", "Ge", "Ge", "Ge", "Ge", "Ge", "Ge", "Ge", "Ge", "Ge", "Ge", "Ge", "Ge", "Ge", "Ge", "Ge", "Ge", "Si", "Ge", "Ge", "Ge", "Si", "Ge", "Ge", "Ge", "Ge", "Ge", "Ge", "Ge", "Ge", "Si", "Si", "Ge", "Ge", "Ge", "Ge", "Ge", "Ge", "Ge", "Ge", "Ge", "Si", "Ge", "Ge", "Ge", "Ge"], "positions_A": [[0.0, 0.0, 0.712], [1.978, 0.0, 2.135], [1.978, 1.978, 3.558], [0.0, 1.978, 4.981], [0.0, 0.0, 6.404], [1.978, 0.0, 7.828], [1.978, 1.978, 9.251], [0.0, 1.978, 10.674], [0.0, 0.0, 12.097], [1.978, 0.0, 13.52], [1.978, 1.978, 14.944], [0.0, 1.978, 16.367], [0.0, 3.957, 0.712], [1.978, 3.957, 2.135], [1.978, 5.935, 3.558], [0.0, 5.935, 4.981], [0.0, 3.957, 6.404], [1.978, 3.957, 7.828], [1.978, 5.935, 9.251], [0.0, 5.935, 10.674], [0.0, 3.957, 12.097], [1.978, 3.957, 13.52], [1.978, 5.935, 14.944], [0.0, 5.935, 16.367], [3.957, 0.0, 0.712], [5.935, 0.0, 2.135], [5.935, 1.978, 3.558], [3.957, 1.978, 4.981], [3.957, 0.0, 6.404], [5.935, 0.0, 7.828], [5.935, 1.978, 9.251], [3.957, 1.978, 10.674], [3.957, 0.0, 12.097], [5.935, 0.0, 13.52], [5.935, 1.978, 14.944], [3.957, 1.978, 16.367], [3.957, 3.957, 0.712], [5.935, 3.957, 2.135], [5.935, 5.935, 3.558], [3.957, 5.935, 4.981], [3.957, 3.957, 6.404], [5.935, 3.957, 7.828], [5.935, 5.935, 9.251], [3.957, 5.935, 10.674], [3.957, 3.957, 12.097], [5.935, 3.957, 13.52], [5.935, 5.935, 14.944], [3.957, 5.935, 16.367], [0.026, 0.005, 17.811], [1.961, 0.008, 19.17], [2.002, 1.946, 20.595], [0.004, 1.975, 22.004], [7.914, 0.006, 23.427], [1.987, 0.01, 24.831], [2.003, 1.975, 26.27], [0.005, 1.947, 27.679], [7.914, 3.952, 17.79], [1.987, 3.948, 19.193], [1.978, 5.966, 20.565], [0.005, 5.939, 22.006], [0.005, 3.951, 23.422], [1.983, 3.948, 24.836], [1.979, 5.939, 26.239], [0.005, 5.966, 27.678], [3.93, 0.027, 17.784], [5.955, 0.008, 19.17], [5.911, 1.973, 20.618], [3.952, 1.97, 21.998], [3.956, 0.029, 23.398], [5.926, 0.009, 24.831], [5.912, 1.97, 26.276], [3.954, 1.973, 27.657], [3.956, 3.93, 17.76], [5.926, 3.949, 19.194], [5.934, 5.941, 20.591], [3.951, 5.945, 21.999], [3.952, 3.93, 23.391], [5.931, 3.948, 24.836], [5.936, 5.944, 26.245], [3.954, 5.941, 27.654], [0.026, 0.005, 29.086], [1.961, 0.008, 30.446], [2.002, 1.946, 31.87], [0.004, 1.975, 33.279], [7.914, 3.952, 29.065], [1.987, 3.948, 30.468], [1.978, 5.966, 31.84], [0.005, 5.939, 33.281], [3.93, 0.027, 29.059], [5.955, 0.008, 30.445], [5.911, 1.973, 31.894], [3.952, 1.97, 33.273], [3.956, 3.93, 29.035], [5.926, 3.949, 30.469], [5.934, 5.941, 31.866], [3.951, 5.945, 33.274]]}, "superlattice_after_relaxing": {"cell_A": [[7.914, 0.0, 0.0], [0.0, 7.914, 0.0], [0.0, 0.0, 33.991]], "symbols": ["Ge", "Ge", "Ge", "Ge", "Ge", "Ge", "Ge", "Ge", "Ge", "Ge", "Ge", "Ge", "Ge", "Ge", "Ge", "Ge", "Ge", "Ge", "Ge", "Ge", "Ge", "Ge", "Ge", "Ge", "Ge", "Ge", "Ge", "Ge", "Ge", "Ge", "Ge", "Ge", "Ge", "Ge", "Ge", "Ge", "Ge", "Ge", "Ge", "Ge", "Ge", "Ge", "Ge", "Ge", "Ge", "Ge", "Ge", "Ge", "Si", "Si", "Ge", "Ge", "Ge", "Ge", "Ge", "Ge", "Ge", "Ge", "Ge", "Ge", "Ge", "Ge", "Ge", "Ge", "Ge", "Ge", "Ge", "Si", "Ge", "Ge", "Ge", "Si", "Ge", "Ge", "Ge", "Ge", "Ge", "Ge", "Ge", "Ge", "Si", "Si", "Ge", "Ge", "Ge", "Ge", "Ge", "Ge", "Ge", "Ge", "Ge", "Si", "Ge", "Ge", "Ge", "Ge"], "positions_A": [[0.0, -0.002, 0.721], [1.983, 0.004, 2.134], [1.979, 1.98, 3.558], [-0.001, 1.981, 4.977], [-0.001, -0.002, 6.397], [1.978, -0.001, 7.826], [1.979, 1.98, 9.251], [-0.001, 1.98, 10.672], [-0.0, -0.0, 12.09], [1.977, -0.001, 13.513], [1.972, 1.972, 14.938], [0.007, 1.943, 16.383], [0.008, 3.959, 0.709], [1.987, 3.953, 2.127], [1.987, 5.934, 3.549], [-0.001, 5.934, 4.965], [-0.0, 3.96, 6.399], [1.978, 3.958, 7.825], [1.979, 5.934, 9.251], [-0.001, 5.934, 10.672], [-0.003, 3.957, 12.097], [1.97, 3.958, 13.525], [1.969, 5.941, 14.943], [0.007, 5.97, 16.397], [3.956, 0.029, 0.7], [5.93, 0.004, 2.132], [5.934, 1.983, 3.552], [3.958, 1.98, 4.979], [3.958, 0.0, 6.402], [5.935, -0.001, 7.826], [5.935, 1.98, 9.249], [3.958, 1.982, 10.677], [3.958, -0.001, 12.095], [5.938, -0.001, 13.514], [5.943, 1.965, 14.95], [3.952, 1.97, 16.354], [3.949, 3.929, 0.673], [5.927, 3.953, 2.113], [5.927, 5.931, 3.544], [3.958, 5.934, 4.979], [3.957, 3.957, 6.403], [5.936, 3.958, 7.825], [5.935, 5.934, 9.25], [3.958, 5.932, 10.677], [3.961, 3.958, 12.112], [5.945, 3.958, 13.54], [5.946, 5.949, 14.956], [3.952, 5.944, 16.356], [0.028, 0.007, 17.802], [1.957, 0.005, 19.17], [2.002, 1.947, 20.59], [0.004, 1.975, 22.001], [7.914, 0.008, 23.43], [1.988, 0.01, 24.833], [2.004, 1.975, 26.273], [0.005, 1.948, 27.682], [7.915, 3.949, 17.775], [1.983, 3.951, 19.188], [1.971, 5.966, 20.568], [0.004, 5.939, 22.014], [0.004, 3.949, 23.425], [1.985, 3.947, 24.839], [1.98, 5.939, 26.243], [0.005, 5.966, 27.683], [3.928, -0.0, 17.792], [5.959, 0.005, 19.167], [5.91, 1.973, 20.612], [3.952, 1.97, 21.995], [3.956, 0.028, 23.396], [5.925, 0.01, 24.833], [5.911, 1.97, 26.279], [3.953, 1.973, 27.66], [3.956, 3.957, 17.763], [5.931, 3.952, 19.188], [5.941, 5.94, 20.592], [3.951, 5.945, 21.994], [3.952, 3.93, 23.389], [5.929, 3.947, 24.839], [5.935, 5.944, 26.249], [3.954, 5.941, 27.661], [0.026, 0.006, 29.09], [1.96, 0.009, 30.449], [2.001, 1.943, 31.878], [0.006, 1.973, 33.293], [7.914, 3.951, 29.073], [1.988, 3.946, 30.475], [1.98, 5.969, 31.843], [0.006, 5.941, 33.279], [3.93, 0.029, 29.063], [5.955, 0.01, 30.45], [5.912, 1.97, 31.905], [3.95, 1.966, 33.282], [3.957, 3.928, 29.04], [5.925, 3.946, 30.477], [5.932, 5.942, 31.869], [3.95, 5.949, 33.281]]}, "run_times": ["r²SCAN+rVV10 relaxation of a strained layer in VASP, 2 runs (4 to 32 atoms): 183 to 2,482 s each on 16 vCPUs (Intel Xeon).", "r²SCAN and HSE06 levels of a strained layer in VASP, 2 runs (4 to 32 atoms): 183 to 4,076 s each on 16 vCPUs (AMD EPYC, Intel Xeon).", "r²SCAN levels of a strained layer, without and with spin–orbit coupling, in VASP, 2 runs (4 to 32 atoms): 90 to 1,149 s each on 16 vCPUs (AMD EPYC, Intel Xeon).", "r²SCAN relaxation of the superlattice in VASP (96 atoms): 1,329 s on 60 vCPUs (AMD EPYC)."]}